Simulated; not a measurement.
{"formula": "Bi2Ti4O11", "space_group": "C2/c", "property": "relaxed structure and formation energy", "method": {"name": "r²SCAN", "program": "dft", "known_error": "On oxides and halides in our tests, it missed measured formation enthalpies by 0.07 eV per atom and volumes by 1% on average. Its competing phases and elements may have used one too. Put on one zero, their energies agreed within 0.13 meV per atom in nine of ten, but about one magnetic run in fifty ended in another state."}, "notes": ["A learned potential took the relaxation's first steps, and DFT finished it. No distortion of lower symmetry was looked for, except any that an order of spins or orbitals brings, so the crystal may be unstable against one.", "The values with spin–orbit coupling rest on a further run, with no atom moved. All the others leave it out. In our tests on four compounds of Pb, formation energies lay 0.12 eV per atom below measured enthalpies on average without the coupling, and 0.03 below with it.", "The hull is built from a list of measured and predicted phases of these elements, in the same method. Most of those were relaxed by a learned potential and then loosely by DFT, which in a few left the potential's cell as it was.", "In our tests the cohesive energies of 22 transition metals missed by 0.4 eV per atom on average, and a compound carries its elements' errors in proportion.", "Without spin–orbit coupling, which lowers free atoms of Tl, Pb, Bi and Po, the cohesive energy is too high.", "A label such as Ti1 counts that element's sites, in the structure's order.", "The formation energy is relative to rhombohedral Bi, ω-Ti (lower in r²SCAN than its usual form) and O₂ molecules."], "structure": {"cell": {"a": 14.673, "b": 3.805, "c": 15, "beta": 93.01}, "sites": [["Bi", "8f", 0.1788, 0.1717, 0.3197], ["Ti", "8f", 0.0522, 0.2508, 0.6403], ["Ti", "8f", 0.1464, 0.26, 0.0171], ["O", "4e", 0, 0.7718, 0.25], ["O", "8f", 0.054, 0.2496, 0.9254], ["O", "8f", 0.0786, 0.2519, 0.1285], ["O", "8f", 0.1376, 0.2469, 0.5345], ["O", "8f", 0.1839, 0.259, 0.7228], ["O", "8f", 0.2308, 0.2335, 0.9171]], "relaxed_in": "r²SCAN", "before_relaxation": {"source": "a measured one from the Crystallography Open Database", "space_group": "C2/c", "cell": {"a": 14.6, "b": 3.806, "c": 14.942, "beta": 93.13}, "sites": [["Bi", "8f", 0.1788, 0.1749, 0.3204], ["Ti", "8f", 0.0535, 0.2499, 0.6408], ["Ti", "8f", 0.1462, 0.259, 0.0169], ["O", "4e", 0, 0.772, 0.25], ["O", "8f", 0.0536, 0.247, 0.9245], ["O", "8f", 0.0792, 0.2521, 0.1286], ["O", "8f", 0.1385, 0.2461, 0.534], ["O", "8f", 0.1834, 0.2564, 0.7224], ["O", "8f", 0.2307, 0.2366, 0.9164]]}}, "values": {"formation_energy_eV_per_atom": -2.752, "energy_above_hull_meV_per_atom": 0, "cohesive_energy_eV_per_atom": 5.96, "band_gap_eV": 2.56, "gap_is_direct": false, "least_direct_gap_eV": 2.88, "density_g_per_cm3": 6.24, "volume_Å3_per_atom": 12.3, "magnetic_order": "none", "formation_energy_with_spin_orbit_eV_per_atom": -2.699, "band_gap_with_spin_orbit_eV": 2.55, "least_direct_gap_with_spin_orbit_eV": 2.88, "dimensions_of_bonding": 3, "is_polar": false, "nearest_neighbours_Å": {"Ti–O": 1.8, "Bi–O": 2.16}, "neighbours": {"Bi": "6 O (3 at 2.16 to 2.23 and 3 at 2.61 to 2.96 Å) [2 more O at 3.16 to 3.17 Å]", "Ti1 and Ti2": "6 O at 1.80 to 2.24 Å [TiO₆ octahedron, uneven bonds, angles 78 to 104°]", "O1": "2 Ti at 1.85 Å (175° apart)", "O2": "2 Ti at 1.80 and 1.88 Å (166° apart) and 1 Bi at 2.96 Å", "O3 and O4": "3 Ti at 1.90 to 2.07 Å", "O5": "3 Bi (1 at 2.16, 1 at 2.19 and 1 at 2.61 Å) and 1 Ti at 2.24 Å", "O6": "2 Ti at 2.00 and 2.01 Å (102° apart) and 2 Bi at 2.23 and 2.78 Å"}, "shortest_distances_of_other_pairs_Å": {"Ti–Ti": 3.01, "Bi–Ti": 3.44, "Bi–Bi": 3.58}, "lowest_mixture_of_other_formulas": [{"formula": "Bi4Ti3O12", "space_group": "Aea2", "share_of_atoms": 0.559, "formation_energy_eV_per_atom": -2.29, "structure_is_from": "the Materials Project"}, {"formula": "TiO2", "space_group": "I4_1/amd", "share_of_atoms": 0.441, "formation_energy_eV_per_atom": -3.326, "structure_is_from": "the Materials Project"}], "energy_above_that_mixture_meV_per_atom": -5}, "measured": ["Measured at an unlisted temperature: a = 14.600 Å, b = 3.806 Å, c = 14.942 Å and β = 93.13° (Kahlenberg and Böhm, Acta Crystallographica B, 1995; COD 2101259). The relaxed volume is 0.9% larger. In the measured cell, the relaxed fractional coordinates put every atom within 0.02 Å of its measured place.", "Measured: density 6.1 g/cm³ (single crystal, pycnometric).", "Measured: optical gap 3.24 eV (monoclinic, powder, UV-Vis diffuse reflectance).", "Measured: volume 12.20 Å³/atom (diffraction).", "Measured: volume 12.19 Å³/atom (diffraction)."], "notes_on_the_results": {"notes": ["Through its 6 O, Bi shares edges with 4 Bi and 1 Ti, and corners with 7 Ti. Through its 6 O, Ti1 shares edges with 2 Ti, and corners with 4 Bi and 4 Ti (Ti–O–Ti 154 to 175°). Through its 6 O, Ti2 shares edges with 1 Bi and 3 Ti, and corners with 3 Bi and 3 Ti (Ti–O–Ti 162 to 166°).", "The TiO₂ in the mixture lies 14 meV per atom below its usual form, which is in space group P4_2/mnm (COD 9001681).", "Another structure of this formula, one from the Materials Project in space group C2/m, lies 3 meV per atom above the crystal, which counts as a tie, and has nearly the same volume.", "The relaxed crystal is itself among the listed phases, one from the Materials Project, and the Materials Project or the COD lists a sample in its space group.", "No moments survive from a start with parallel spins.", "The band gap is indirect, from the zone-boundary point k = (0.5, 0.5, −0.5) to Γ. The least direct gap lies at Γ. Here k is in the reciprocal axes of the conventional cell.", "Without spin–orbit coupling, a wide gap in r²SCAN of an oxide of Bi is typically within about 10% of the measured edge of absorption."]}, "run_times": {"relaxation_and_ground_state": ["The learned potential PET-MAD, first guess at the structure, which DFT may not use (34 atoms): 15 s on 4 vCPUs (AMD EPYC).", "r²SCAN single point, 2 runs (34 atoms): 11 s (24 k-points, spin-polarised) and 13 s (96 k-points) on 16 vCPUs (AMD EPYC).", "r²SCAN single point (34 atoms, 15 k-points): 15 s on 4 vCPUs (AMD EPYC).", "r²SCAN relaxation (34 atoms, 24 k-points, 6 steps): 16 s on 16 vCPUs (AMD EPYC).", "r²SCAN single point with band energies, 2 runs (34 atoms, 24 k-points): 12 s (bands at 27 k-points) and 17 s (bands at 62 k-points) on 16 vCPUs (AMD EPYC).", "r²SCAN+SOC single point with band energies (34 atoms, 15 k-points, bands at 10 k-points): 24 s on 16 vCPUs (AMD EPYC).", "Together these used 27 vCPU-minutes."]}}